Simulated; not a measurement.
{"formula": "Hf2TiPd9", "space_group": "P4/mmm", "property": "orbital make-up of the electronic states", "method": {"name": "r²SCAN, with Löwdin's projections of the states", "program": "our DFT code", "known_error": "In our tests on 61 crystals, our DFT code and VASP agreed within 0.05 eV on a centre and 1 point on a share nine times in ten, but another choice of orbitals often changes a share by 10 to 60% of itself, and typically moves a centre by 0.1 eV, or by 0.3 for an early metal's d and 0.7 for a metal's p."}, "notes": ["Our DFT code projects the states on free atoms' orbitals, made orthogonal by Löwdin's method, and our own script averages over energy, so counts and shares are approximate.", "A shell's centre is the mean energy of the middle 80% of its filled states, over all its element's atoms, and its marks are the means around their 10% and 90% points. Its count includes its share of the bonds, so a formally empty shell has one too.", "Energies are from the Fermi level, and states are counted down to −12 eV, or −17 for Hf 5d and Ti 3d. A shell may have gaps between its marks, so its centre is a mean and needn't be a level. Weight in a distant band can pull a mark far out, and the centre too.", "Densities of states are of both spins, and are converged to about 5%, except beside narrow peaks and in dips. Those at the Fermi level are averaged over about 0.1 eV, so beside a steep edge they take in its tail.", "The rest of the states lies in shells that aren't named, such as most elements' outer s, or in no orbital, as between the atoms. Most metals' empty p shells aren't projected on, so their neighbours' counts and shares take in part of that weight.", "These states are calculated without spin–orbit coupling, which would split Hf 5d."], "caution": "The crystal's structure or ground state is in some doubt; see the notes after the results.", "values": {"filled_shells": {"Hf 5d": {"electrons_per_atom": 2.7, "centre_eV": -4.04, "lower_mark_eV": -6.1, "upper_mark_eV": -1.5}, "Ti 3d": {"electrons_per_atom": 2.6, "centre_eV": -3.01, "lower_mark_eV": -5.6, "upper_mark_eV": -0.6}, "Pd 4d": {"electrons_per_atom": 9.3, "centre_eV": -3.97, "lower_mark_eV": -5.8, "upper_mark_eV": -2.0}}, "states_at_the_fermi_level_per_eV_per_atom": 0.16, "mean_states_per_eV_per_atom_in_ranges_from_the_fermi_level": {"−1.5 to 0 eV": 0.29, "−0.3 to 0 eV": 0.11, "0 to 0.3 eV": 0.41, "0 to 1.5 eV": 1.13}, "shares_at_the_fermi_level_percent": {"Ti 3d": 57, "Pd 4d": 17, "Hf 5d": 7, "the rest": 20}, "states_at_the_fermi_level_per_eV_per_atom_of_its_element": {"Hf 5d": 0.069, "Ti 3d": 1.11, "Pd 4d": 0.037}}, "structure": {"cell": {"a": 3.954, "c": 11.85}, "sites": [["Hf", "2g", 0, 0, 0.3299], ["Ti", "1a", 0, 0, 0], ["Pd", "1c", 0.5, 0.5, 0], ["Pd", "2e", 0, 0.5, 0.5], ["Pd", "2h", 0.5, 0.5, 0.3317], ["Pd", "4i", 0, 0.5, 0.1627]], "relaxed_in": "r²SCAN", "starting_structure": "a calculated one from the Alexandria database"}, "ground_state": {"method": "r²SCAN", "program": "our DFT code", "energy_above_hull_meV_per_atom": 12, "magnetic_order": "ferromagnetic", "kind_of_order_is_decided_in_this_method": false}, "notes_on_the_results": {"notes": ["Within 1.5 eV of the Fermi level the density of states, per eV and atom and averaged over about 0.1 eV, is highest (1.62) at +0.50 eV. It stays above half of that from +0.28 to +1.43 eV. Within 1.5 eV of the Fermi level it is lowest (0.067) at −0.45 eV.", "The remaining notes are on the crystal's structure and ground state.", "The magnetic order is undecided, since the lowest states are too close to rank with confidence. DFT often gives a metal weak moments that the real one lacks, so this one's may not be real."]}, "run_times": {"this_property": ["Our DFT code, r²SCAN single point with density of states, 2 runs (12 atoms, 1,734-point k-mesh for the density of states, spin-polarised): 49 s (243 k-points) and 69 s (980 k-points) on 16 vCPUs (AMD EPYC)."]}}